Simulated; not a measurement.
{"formula": "K3TbDy2O6", "space_group": "C2/m", "property": "orbital make-up of the electronic states", "method": {"name": "r²SCAN, with Löwdin's projections of the states", "program": "our DFT code", "known_error": "In our tests on 61 crystals, our DFT code and VASP agreed within 0.05 eV on a centre and 1 point on a share nine times in ten, but another choice of orbitals often changes a share by 10 to 60% of itself, and typically moves a centre by 0.1 eV, or by 0.3 for an early metal's d and 0.7 for a metal's p."}, "notes": ["Our DFT code projects the states on free atoms' orbitals, made orthogonal by Löwdin's method, and our own script averages over energy, so counts and shares are approximate.", "A shell's centre is the mean energy of the middle 80% of its filled states, over all its element's atoms, and its marks are the means around their 10% and 90% points. Its count includes its share of the bonds, so a formally empty shell has one too.", "What a shell has below the lowest energy that is counted, as in the 2s bands of N, O and F, is left out, so its count can be short.", "Energies are from the valence-band top, and states are counted down to −12 eV, or −17 for K 3p. A shell may have gaps between its marks, so its centre is a mean and needn't be a level. Weight in a distant band can pull a mark far out, and the centre too.", "The shares of the highest filled and the lowest empty state are means over any states that are degenerate with them. Those within 0.3 eV can differ, since a flatter band nearby can outweigh that state.", "The rest of the states lies in shells that aren't named, such as most elements' outer s, or in no orbital, as between the atoms. Most metals' empty p shells aren't projected on, so their neighbours' counts and shares take in part of that weight.", "The d shells of Tb and Dy are wide enough to take in part of the neighbours' states, so their weight in the filled states can be too high.", "The remaining notes are on the crystal's structure and ground state.", "Tb and Dy are calculated as trivalent, with their 4f electrons held in the core, so those moments and levels are left out. Their PAW files are pslibrary's, regenerated with an added f projector that was set by agreement with VASP.", "Tb's filled 4f level can really lie above the anions' bands, and narrow the gap greatly.", "The gap in r²SCAN is usually too narrow, unless a real 4f level lies inside it."], "values": {"filled_shells": {"K 3p": {"electrons_per_atom": 6.0, "centre_eV": -12.2, "lower_mark_eV": -12.6, "upper_mark_eV": -12.0}, "Tb 5d": {"electrons_per_atom": 1.3, "centre_eV": -1.62, "lower_mark_eV": -2.3, "upper_mark_eV": -0.8}, "Dy 5d": {"electrons_per_atom": 1.3, "centre_eV": -1.61, "lower_mark_eV": -2.3, "upper_mark_eV": -0.8}, "O 2p": {"electrons_per_atom": 5.0, "centre_eV": -1.06, "lower_mark_eV": -2.1, "upper_mark_eV": -0.2}}, "shares_within_0.3_eV_of_the_valence_band_top_percent": {"O 2p": 95, "Dy 5d": 1, "the rest": 4}, "shares_within_0.3_eV_of_the_conduction_band_bottom_percent": {"Dy 5d": 40, "Tb 5d": 22, "O 2p": 7, "the rest": 31}, "shares_of_the_highest_filled_state_percent": {"O 2p": 98, "the rest": 2}, "shares_of_the_lowest_empty_state_percent": {"Dy 5d": 40, "Tb 5d": 22, "O 2p": 6, "the rest": 31}}, "structure": {"cell": {"a": 5.994, "b": 10.383, "c": 6.511, "beta": 107.87}, "sites": [["K", "2a", 0, 0, 0], ["K", "4g", 0, 0.3331, 0], ["Tb", "2d", 0, 0.5, 0.5], ["Dy", "4h", 0, 0.1667, 0.5], ["O", "4i", 0.2272, 0, 0.6866], ["O", "8j", 0.2297, 0.3325, 0.6866]], "relaxed_in": "r²SCAN", "starting_structure": "a calculated one from the Alexandria database"}, "ground_state": {"method": "r²SCAN", "program": "our DFT code", "energy_above_hull_meV_per_atom": 0, "magnetic_order_without_4f_moments": "none"}, "notes_on_the_results": {"notes": ["The highest energy at which K 3p holds most of the states is −11.93 eV, and the next band begins 9.15 eV above that."]}, "run_times": {"this_property": ["Our DFT code, r²SCAN single point with density of states (12 atoms, 100 k-points, 1,089-point k-mesh for the density of states): 21 s on 16 vCPUs (AMD EPYC)."]}}